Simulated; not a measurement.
{"formula": "GdAu2", "space_group": "I4/mmm", "property": "altermagnetism and spin splitting", "method": {"name": "r²SCAN", "program": "dft", "known_error": "Its classing of a given order agreed with a second analysis for all 137 antiferromagnets in our tests, so it is as sure as the calculated order and structure."}, "notes": ["The values leave out spin–orbit coupling.", "The remaining notes are on the crystal's structure and ground state.", "r²SCAN can choose the wrong magnetic order in a metal."], "caution": "The crystal's structure or ground state is in some doubt; see the notes after the results.", "values": {"is_altermagnet": false, "largest_spin_moment_within_a_sphere_μB": 7.09}, "structure": {"cell": {"a": 3.763, "c": 9.075}, "sites": [["Gd", "2a", 0, 0, 0], ["Au", "4e", 0, 0, 0.3343]], "relaxed_in": "r²SCAN", "starting_structure": "a calculated one from the Materials Project"}, "ground_state": {"method": "r²SCAN", "program": "dft", "energy_above_hull_meV_per_atom": 0, "magnetic_order": "antiferromagnetic"}, "notes_on_the_results": {"notes": ["In the calculated order, spins are opposed in all of the Gd–Gd pairs at 3.76 Å and in half at 5.26 Å. The real crystal's pattern can be another.", "It isn't an altermagnet, since a translation takes one spin's atoms to the other's, which makes the two spins' bands the same at every k-point. None of the orders that were searched is one.", "The remaining notes are on the crystal's structure and ground state.", "Learned potentials relaxed some other structures of this formula and put them higher, and DFT didn't calculate them, so one may still be lower."]}}